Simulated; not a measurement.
{"formula": "Ni2MnGe", "space_group": "P4/mmm", "property": "magnetocrystalline anisotropy and orbital moments", "method": {"name": "r²SCAN with spin–orbit coupling, in the projected form, by second variation, summed by tetrahedra", "program": "dft", "known_error": "On 20 ferromagnetic metals in our tests, given their measured structures and orders, it had the measured easy direction for 16 and the anisotropy constant within a factor of two for 10, but another order can reverse its sign. r²SCAN has no unique form for spins that can tilt. On 60 random magnets with small cells, in the DFT code but with smearing, older PAW data and coarser k-meshes, the spin–orbit part in its multicollinear form, which we trust less, differed from the projected form's by a median of 21%, and had the other sign for 6. In the projected form, second variation came within 10% of self-consistent runs for 56 of the 58 of those that had both."}, "notes": ["These values belong to the calculated collinear order, which may well not be the real one, and another order would have others.", "The anisotropy is for 0 K, and includes the dipolar energy. We haven't tested the orbital moments against measurements.", "The remaining notes are on the crystal's structure and ground state.", "r²SCAN can give a metal moments that are too large, or that the real one lacks, and can choose the wrong order."], "caution": "The crystal's structure or ground state is in some doubt; see the notes after the results.", "structure": {"cell": {"a": 3.769, "c": 3.408}, "sites": [["Ni", "2e", 0, 0.5, 0.5], ["Mn", "1a", 0, 0, 0], ["Ge", "1c", 0.5, 0.5, 0]], "relaxed_in": "r²SCAN", "starting_structure": "a calculated one from the Alexandria database"}, "values": {"anisotropy_constant_MJ_per_m3": 0.18, "anisotropy_energy_meV_per_magnetic_atom": 0.021, "easy_axis": "a", "hard_axis": "b", "direction_is_clear_of_the_k_point_error": true, "orbital_moments_μB": {"spins along a": {"Ni": 0.029, "Mn": 0.015}, "spins along c": {"Ni": 0.04, "Mn": 0.018}}}, "ground_state": {"method": "r²SCAN", "program": "dft", "energy_above_hull_meV_per_atom": 50, "magnetic_order": "antiferromagnetic", "kind_of_order_is_decided_in_this_method": false}, "notes_on_the_results": {"notes": ["In the calculated order, spins are parallel out to 3.41 Å, and opposed in 1/4 of the Mn–Mn pairs at 3.77 Å and in 1/5 of the Ni–Ni pairs at 3.77 Å. The real crystal's pattern can be another.", "Spin–orbit coupling is added to the collinear state by second variation. In r²SCAN the spin moments within atomic spheres are Ni ±0.60, ±0.54 and 0.00; Mn ±3.64; Ge ±0.06 and 0.00 μB. The magnetic atoms are taken to be those of Ni and Mn.", "The easiest direction is a. Spins along c cost 0.0213 meV per magnetic atom more, and along b, the hardest, 0.0925. The barrier between the first two is K = 0.177 MJ/m³, to within about 0.020 from the k-points and how they are summed. The order has less symmetry than the crystal, and this is for the domain whose spins are reversed by the shortest step along b and kept by that along a.", "In meV per magnetic atom, the energy along c less that along a is made of +0.0259 from spin–orbit coupling in second variation with smearing, +0.0034 from removing the smearing and −0.0080 from the dipolar fields between the atoms (without a sample's shape). Half the change in each element's spin–orbit energy is Ni +0.0138, Mn +0.0145, Ge −0.0004. That splits what two elements cause together equally between them, and would add up to the first part if second order were exact.", "Orbital moments are means over a site's atoms, projected on orthogonalised (Löwdin) atomic orbitals, in second variation, and positive where parallel to the atom's spin.", "The dipolar part is summed over the spin density of the run without spin–orbit coupling. It leaves out each atom's field on itself, taking an atom to be all the points that lie nearest to it. With touching spheres as the atoms, it would be −0.0074 meV per magnetic atom, in place of −0.0080.", "In its projected form, r²SCAN sees the spin density only along the direction that is being tested, so a tilt of the spins away from that direction has no exchange field.", "The finest k-mesh has 1,728 points. The directions' energies are summed on it by tetrahedra, which have no smearing but converge more slowly with the k-mesh. The density, the spin and orbital moments and the elements' shares have a Gaussian smearing of 0.1 eV. The PAW data and the cutoff, of 528 eV, are the defaults of the DFT code.", "The remaining notes are on the crystal's structure and ground state.", "Another structure of this formula, one from the Materials Project in space group Fm-3m, lies 26 meV per atom below the crystal.", "The magnetic order is undecided, since the lowest states are too close to rank with confidence."]}, "run_times": {"this_property": ["r²SCAN single point (16 atoms, 216 k-points, spin-polarised): 48 s on 8 vCPUs (Intel Xeon).", "NumPy and SciPy, dipolar sum over the spin density: 8 s on 8 vCPUs (Intel Xeon).", "r²SCAN single point with force-theorem magnetic anisotropy, continued from the converged state (16 atoms, 216 k-points, 1,728-point k-mesh for the non-self-consistent bands, spin-polarised): 14 min on 8 vCPUs (Intel Xeon).", "Together these used 2.0 vCPU-hours."]}}